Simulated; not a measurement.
{"formula": "Ba2SrTeO6", "space_group": "C2/m", "property": "lattice thermal conductivity", "of": {"temperature_K": 300}, "method": {"name": "the phonons' Boltzmann equation with three-phonon, four-phonon and isotope scattering, and wave-like tunnelling between branches, on forces from r²SCAN", "program": "Our DFT code, phono3py 4.13 and FourPhonon 1.3, with our own scripts for the force constants", "known_error": "In our test of r²SCAN near 300 K on 7 crystals with such strongly damped phonons, it was typically a factor of 1.4 from the measured value, and mostly too low."}, "notes": ["The crystal is taken as perfectly ordered, and any mixing of its elements on one kind of site, as in a solid solution, would usually lower the conductivity, and greatly if their masses differ widely.", "The conductivity is a mean over directions, for the perfect lattice as it is at 0 K, whether or not that survives to this temperature.", "The force constants were fitted to the forces in 142 randomly displaced supercells, with Born charges found by perturbation theory in our DFT code with r²SCAN.", "The strongest bonds set the cubic forces' share, which says little of a loosely held atom.", "The carriers' medians are weighted by the heat that each mode carries, and that of the free path needn't be the product of the other two. These medians follow whichever modes still carry the heat, so more scattering can raise them.", "Branches are counted from the lowest at each wavevector.", "The phonons' mesh has 990 wavevectors, and a listed mode's share of the heat is that of all its equivalent wavevectors together. The modes nearest Γ also stand for the longer waves that the mesh misses, so their shares, and those of the lowest frequencies, depend on the mesh. The four-phonon rates are sampled at random, so the lifetime and share of a mode that is scattered mostly that way can be far off.", "Tunnelling between branches is in the conductivity, and is left out of the shares of the heat and of the medians.", "An element's sites are numbered in the order in which the structure lists them.", "Wavevectors q are in the reciprocal axes of the conventional cell.", "The values leave out spin–orbit coupling.", "The remaining notes are on the crystal's structure and ground state.", "The gap in r²SCAN is typically 20 to 30% too narrow, by our tests."], "caution": "Some of these results are doubtful; see the notes after them.", "values": {"conductivity_W_per_m_K": 1.0, "conductivity_by_axis_W_per_m_K": {"a": 1.0, "b": 0.99, "c": 1.0}, "isotopically_pure_conductivity_W_per_m_K": 1.0, "conductivity_in_100_nm_grains_W_per_m_K": 0.97, "frequency_below_which_heat_is_carried_in_100_nm_grains_cm-1": {"50%": 112, "90%": 415}, "percent_of_heat_by_the_lowest_three_branches_in_100_nm_grains": 37, "lattice_thermal_diffusivity_mm2_per_s": 0.47, "isochoric_heat_capacity_MJ_per_m3_K": 2.12, "heat_carriers": {"median_free_path_nm": 1.7, "median_speed_km_per_s": 1.9, "median_lifetime_ps": 1.0, "percent_of_heat_capacity_that_carries_half_the_heat": 7.1}, "frequency_below_which_heat_is_carried_cm-1": {"50%": 105, "90%": 414}, "percent_of_heat_by_frequency_cm-1": {"0 to 50": 26, "50 to 100": 23, "100 to 150": 23, "150 to 200": 9, "200 to 250": 4, "250 to 300": 2, "300 to 350": 0, "350 to 400": 2, "400 to 450": 8, "over 450": 3}, "percent_of_heat_by_branch": {"1": 11, "2": 22, "3": 6, "4": 4, "5": 3, "6": 2, "7 to 30": 52}, "modes_that_carry_the_most_heat": [{"branch": 2, "at": "q = (0, 0, 1/9)", "equivalent_wavevectors": 2, "frequency_cm-1": 23, "speed_km_per_s": 3.2, "lifetime_ps": 23, "percent_of_heat": 3.6}, {"branch": 2, "at": "q = (1/5, 0, −1/9)", "equivalent_wavevectors": 2, "frequency_cm-1": 23, "speed_km_per_s": 3.2, "lifetime_ps": 9.9, "percent_of_heat": 1.6}, {"branch": 2, "at": "q = (1/5, 0, 0)", "equivalent_wavevectors": 2, "frequency_cm-1": 20, "speed_km_per_s": 2.5, "lifetime_ps": 8.6, "percent_of_heat": 0.9}, {"branch": 3, "at": "q = (0, 0, 1/9)", "equivalent_wavevectors": 2, "frequency_cm-1": 37, "speed_km_per_s": 4.8, "lifetime_ps": 2.3, "percent_of_heat": 0.8}, {"branch": 2, "at": "q = (0, 1/11, 1/9)", "equivalent_wavevectors": 4, "frequency_cm-1": 24, "speed_km_per_s": 3.1, "lifetime_ps": 3.2, "percent_of_heat": 0.8}, {"branch": 2, "at": "q = (1/5, 1/11, −1/9)", "equivalent_wavevectors": 4, "frequency_cm-1": 26, "speed_km_per_s": 3.2, "lifetime_ps": 2.8, "percent_of_heat": 0.7}, {"branch": 2, "at": "q = (1/5, 1/11, 0)", "equivalent_wavevectors": 4, "frequency_cm-1": 26, "speed_km_per_s": 4.0, "lifetime_ps": 1.6, "percent_of_heat": 0.7}, {"branch": 1, "at": "q = (1/5, 1/11, −1/9)", "equivalent_wavevectors": 4, "frequency_cm-1": 23, "speed_km_per_s": 2.7, "lifetime_ps": 3.6, "percent_of_heat": 0.6}], "heat_capacity_weighted_anharmonic_linewidth_percent_of_frequency": 6.3, "that_linewidth_without_four_phonon_scattering_percent": 3.8, "cubic_forces_at_classical_thermal_displacements_percent_of_harmonic": 14, "four_phonon_percent_of_heat_carrying_phonons_scattering": 28, "tunnelling_percent_of_conductivity": 30}, "structure": {"cell": {"a": 10.499, "b": 6.054, "c": 6.127, "beta": 125.22}, "sites": [["Ba", "4i", 0.2482, 0, 0.7448], ["Sr", "2a", 0, 0, 0], ["Te", "2d", 0, 0.5, 0.5], ["O", "4i", 0.2786, 0, 0.2214], ["O", "8j", 0.0307, 0.2746, 0.3108]], "relaxed_in": "r²SCAN", "starting_structure": "a calculated one from the Open Quantum Materials Database"}, "ground_state": {"method": "r²SCAN", "program": "our DFT code", "energy_above_hull_meV_per_atom": 0, "magnetic_order": "none"}, "repeats": [{"of": "the phonons' Boltzmann equation", "report": ["Lattice thermal conductivity at 300 K: 1.32 W/(m K), as a mean over directions. phono3py solved the phonons' Boltzmann equation with three-phonon and isotope scattering, and FourPhonon's rates of four-phonon scattering. The force constants were fitted to the forces of VASP's r²SCAN in 142 randomly displaced supercells, with Born charges found by perturbation theory in our DFT code with r²SCAN. VASP repeated the displaced supercells, on our DFT code's structure, and its restoring forces differ by 1.2%. The whole fit was made again, to its forces alone.", "It is 1.36 along a, 1.27 along b and 1.36 along c.", "The heat capacity is 2.12 MJ/(m³ K). In displacements as large as classical thermal motion's, the cubic forces are 15% of the harmonic ones. The strongest bonds set that figure, which says little of a loosely held atom. Over all the modes, most of which carry little heat, the phonons' widths are on average 4.4% of their frequencies, and would be 2.8% without four-phonon scattering. Four-phonon collisions make 26% of the scattering of those that carry the heat.", "Half of the heat is carried by phonons below 74 cm⁻¹, and nine tenths below 276, in a spectrum that reaches 725 and whose widest gap runs from 459 to 585. Half is carried by free paths of over 2.6 nm, in modes that hold 4.4% of the heat capacity. Half is carried by phonons that are faster than 2.1 km/s, and half by those that live longer than 1.6 ps. These medians follow whichever modes still carry the heat, so more scattering can raise them.", "It would be 38% higher without four-phonon scattering, the same with one isotope of each element, and 1% lower by relaxation times, which treat every collision as resisting the flow. Tunnelling between modes gives 20% of it, or 0.27 W/(m K), which is left out of the shares of the heat above. Our own correction for the longest sound waves, which phono3py's mesh samples poorly, gives 8% of it. In grains of 100 nm, whose walls scatter every phonon, it is 1.21 W/(m K), or 92% as much. That includes 0.27 W/(m K) of tunnelling, which was calculated again with the walls' scattering added to the modes' widths. Tunnelling isn't calculated again for the mean values without four-phonon scattering and with one isotope of each element, but is held at 0.27 W/(m K).", "At 300 K its phonons are strongly damped. Heat then also shifts their frequencies, which is left out, and can change the value by a third or more.", "Any Born charges are our DFT code's, and the same programs solved the Boltzmann equation for both."], "run_times": {"this_calculation": ["phono3py and FourPhonon, phonon Boltzmann transport with three-phonon scattering and randomly sampled four-phonon processes, after a fit of force constants to given forces (10 atoms, 990 three-phonon q-points): 4.5 min on 16 vCPUs (AMD EPYC)."]}}], "notes_on_the_results": {"notes": ["The conductivity would be 43% higher without four-phonon scattering, and 2% lower in the relaxation-time approximation.", "Our own correction for the longest sound waves, which phono3py's mesh samples poorly, gives 5% of the conductivity.", "The grains' walls are taken to scatter every phonon. The conductivity in grains includes 0.30 W/(m K) of tunnelling, which was calculated again with the walls' scattering added to the modes' widths.", "Tunnelling isn't calculated again for the mean values without four-phonon scattering and with one isotope of each element, but is held at 0.30 W/(m K).", "By the fitted force constants, the lowest optical mode at Γ is 39 cm⁻¹, with 100% of its kinetic energy on O (88% on O2 and 12% on O1); and the lowest mode of the waves that double the cell, at the zone-boundary point q = (1, 0, 0), is 27 cm⁻¹, with 53% of its kinetic energy on Ba and 47% on O (45% on O2). Under 40 cm⁻¹ the fit can be off by tens of cm⁻¹, and can hide a weak instability. A mode can be low because its atoms are heavy, so these shares needn't show which atom is held most loosely.", "At 300 K its phonons are strongly damped. Heat then also shifts their frequencies, which is left out, and can change the value by a third or more.", "A separate calculation of its harmonic spectrum, by frozen waves, found no imaginary mode at its own wavevectors."]}, "run_times": {"this_property": ["Our DFT code, r²SCAN single point, 132 runs: from 7 s (30 atoms, 4 k-points) to 29 s (50 atoms, 4 k-points) on 4 vCPUs (AMD EPYC), summing to 38 min.", "Our DFT code, r²SCAN single point, 14 runs (50 atoms): from 8 s to 12 s (both of those: 2×2×2 k-mesh) on 16 vCPUs (AMD EPYC), summing to 2.2 min.", "Our DFT code, r²SCAN DFPT permittivity and Born charges with their ground state (10 atoms, 4×4×4 k-mesh, further k-points of its own for the field's response): 14 s on 16 vCPUs (AMD EPYC).", "phono3py and FourPhonon, phonon Boltzmann transport with three-phonon scattering and randomly sampled four-phonon processes, after a fit of force constants to given forces (10 atoms, 990 three-phonon q-points): 4.3 min on 16 vCPUs (AMD EPYC)."]}}